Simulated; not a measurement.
{"formula": "Mg6CdZnO8", "space_group": "P4/mmm", "property": "point defect", "of": {"defect": "Zn vacancy"}, "method": {"name": "DD-RSH-CAM supercell at one k-point, with the atoms held where r²SCAN left them after a search in PBEsol, and corrected for its size", "program": "VASP 6.6.1, with our DFT code for the band gap and the permittivities, and pydefect 0.10.1 for the correction"}, "notes": ["Charges from +2 to −2 were calculated, in a supercell of 80 atoms whose images lie 9.6 Å apart. There, at one mean-value k-point, away from Γ, VASP relaxed 24 defect structures with PBEsol, and then, with r²SCAN, the best at each charge that the defect held. A relaxation stops, often at its first step in the second functional, once it is predicted to gain under 4 meV more in the first or 8 meV in the second, and that gain is counted. One that runs out of steps may have up to 50 meV left. The size correction (after Kumagai and Oba) uses a static permittivity of 12.9 to 15.3 by axis.", "VASP then ran DD-RSH-CAM on four of the defect's structures and on the perfect cell, with the atoms held. Those are the states that were stable in r²SCAN or might become so, and the hybrid hasn't tested any other charge. The valence-band top is the perfect cell's highest level, moved by r²SCAN's step from its k-point to the true top, and the gap of 4.6 eV is DD-RSH-CAM's by our DFT code. DD-RSH-CAM's share of exact exchange falls from 100% at short range to 28% at long range, which is the inverse of the crystal's electronic permittivity, and is half way between at 0.3 Å.", "At a charge of 0 or above, the vacancy's holes can bond the anions around it in many ways. So further starting structures brought those anions together, or moved one towards the empty site. The most promising new structures, if any, were also relaxed in r²SCAN, and count where it finds them clearly lower. A still lower one isn't ruled out.", "Only the nearest neighbours are listed, so longer bonds may be left out.", "In our tests on nine oxides of Zn, Cd or main-group metals, DD-RSH-CAM's gap was always wider than the measured one, by 0.7 eV on average. So this gap may be too wide, and levels may lie nearer one edge or both than is given.", "The remaining notes are on the crystal's structure and ground state.", "The gap of an oxide of Zn, Cd, In or tetravalent Sn in r²SCAN is often half the real one."], "caution": "Some of these results are doubtful; see the notes after them.", "structure": {"cell": {"a": 4.32, "c": 8.57}, "sites": [["Mg", "1a", 0, 0, 0], ["Mg", "1b", 0, 0, 0.5], ["Mg", "4i", 0, 0.5, 0.2565], ["Cd", "1c", 0.5, 0.5, 0], ["Zn", "1d", 0.5, 0.5, 0.5], ["O", "2e", 0, 0.5, 0.5], ["O", "2f", 0, 0.5, 0], ["O", "2g", 0, 0, 0.25], ["O", "2h", 0.5, 0.5, 0.2651]], "relaxed_in": "r²SCAN", "starting_structure": "a calculated one from the Materials Project"}, "values": {"host_band_gap_eV": 4.59, "stable_charges": [2, -1, -2], "further_charges_may_be_stable": true, "transition_levels": [{"charges": "+2/-1", "above_valence_band_eV": 0.33, "below_conduction_band_eV": 4.27}, {"charges": "-1/-2", "above_valence_band_eV": 0.47, "below_conduction_band_eV": 4.12}]}, "ground_state": {"method": "r²SCAN", "program": "our DFT code", "energy_above_hull_meV_per_atom": 79, "magnetic_order": "none"}, "notes_on_the_results": {"notes": ["As the Fermi level rises through the gap, the defect's charge goes from +2 to −1, then −2. (+2/−1) lies 0.33 eV above the valence-band top and 4.27 eV below the conduction-band bottom. It takes more than one electron at once (negative U), and there the charge +1 lies at most 0.66 eV higher (as −1 with free holes) and 0 lies 0.05 eV higher. (−1/−2) lies 0.47 eV above the valence-band top and 4.12 eV below the conduction-band bottom.", "Counting from the valence-band top, the study from r²SCAN's energies, in HSE06's gap of 3.0 eV, has (0/−1) not settled; (−1/−2) at 0.37 eV. That puts (−1/−2) 2.60 eV below HSE06's conduction-band bottom. That study's energy at a charge of −1 isn't plain r²SCAN's, whose self-interaction tends to spread a carrier. The trapped hole's energy is taken from its orbital, as calculated in the same structure without that carrier.", "At a charge of −2, its 6 nearest O (at first 2.01 to 2.16 Å away) move about 0.1 Å outwards. At a charge of −1, with one unpaired electron and 53% of the atoms' spin on one O, its 6 nearest O (at first 2.01 to 2.16 Å away) move about 0.1 Å outwards. At a charge of +2, one O atom nearby moves 1.6 Å, into the empty site, and then has 2 O at 1.51 Å.", "At a charge of +2, DD-RSH-CAM leaves a force of 2.4 eV/Å, net of any in the perfect cell, on an atom, so that state might gain up to some tenths of an eV by relaxing. With self-interaction taken out, the study in r²SCAN traps a hole 0.37 eV from the valence-band top, at a charge of −1. Methods can differ by half an eV or more on such a carrier, even on one structure.", "The study in r²SCAN has these doubts, which the hybrid hasn't tested. With the Fermi level at the conduction-band bottom, Mg on Zn's site and a distant vacancy of Mg together cost 1.3 eV less, so there this vacancy may turn into such a pair.", "Another form of this crystal is 1 meV per atom lower, so this one may be unstable to a distortion that this supercell can't hold."], "on_the_method": {"known_error": "This sort of defect wasn't checked systematically, but donors' levels deeper than 0.1 eV were 0.4 eV from measured ones on average, and anion vacancies' 0.2 eV."}}, "run_times": {"this_property": ["Our DFT code, r²SCAN DFPT permittivity and Born charges with their ground state (16 atoms, 64 k-points, further k-points of its own for the field's response): 20 s on 16 vCPUs (AMD EPYC).", "Our DFT code, RPA@r²SCAN dielectric matrix at one q-point with its ground state (16 atoms, 4 k-points, 667 empty bands, 150 eV screening cutoff): 23 s on 16 vCPUs (Intel Xeon).", "Our DFT code, DD-RSH-CAM single point (16 atoms, 64 k-points): 66 s on 16 vCPUs (Intel Xeon).", "Our DFT code, r²SCAN single point (16 atoms, 64 k-points): 8 s on 4 vCPUs (Intel Xeon).", "Our DFT code, HSE06 single point (16 atoms, 64 k-points): 21 s on 16 vCPUs (Intel Xeon).", "Our DFT code, r²SCAN single point with band energies (16 atoms, 128 k-points, bands at 4 k-points): 10 s on 4 vCPUs (Intel Xeon).", "Our DFT code, r²SCAN DFPT Γ-point phonons, permittivity and Born charges with their ground state (16 atoms, 64 k-points, further k-points of its own for the field's response): 37 s on 16 vCPUs (AMD EPYC).", "pydefect, finite-size charge corrections, 29 runs: 2 to 4 s each on 4 vCPUs, summing to 75 s.", "Its runs, timed or not, include those on the perfect crystal, and the semilocal search for the defect's structures."]}}